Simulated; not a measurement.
{"film": "amorphous InGaZnO₄ (cooled at 270 K/ps)", "defect": "an added O₂ molecule", "series": "O₂ molecules in amorphous InGaZnO₄ (cooled at 270 K/ps), from site to site", "method": "Plane-wave PAW DFT in our DFT code, at the one k-point (¼, ¼, ¼) and at the film's own fixed lattice. r²SCAN found the structures, with the middle of a smooth cutoff at 330 eV in the searches and then at 540 eV. HSE06, DD-PBE0 and HISS are single points at those structures, at 510 eV. DD-PBE0 has 1/ε∞ = 0.279 of exact exchange, by the film's calculated ε∞, and HISS is a double range-separated hybrid. An even number of electrons was relaxed without spin, and then tested for a lower magnetic state in r²SCAN, but not in the hybrids. \"HSE06, relaxed\" is no single point, but has each structure converged again in HSE06. At each charge DFT relaxed starting structures about the site. Where a first round of those gave a form of the wanted sort, with an even number of electrons, a learned potential proposed more. The lowest form of that sort was taken, which needn't be the lowest in the cell. Where hops were searched, it then settled, step by step, into any lower minimum that it reaches with its charge kept, either over less than 0.2 eV or, if that minimum is no hop away, by a way no higher than its lowest hop. The film wasn't annealed about it. The two added O stay bonded: as a molecule at 0, a superoxide at −1 and a peroxide at −2. Unlike other even forms, the molecule was relaxed with spin, as a triplet, and has to keep at least 1.4 of its spin of 2 on its own atoms. Two separate added O may lie lower, and so may the charge −4, as two oxide ions. The first starts lay within about 3.5 Å of the chosen O, and were followed wherever they relaxed to. No dispersion correction was added, which would lower a molecule's energy in the film. Its turning and rattling are treated as harmonic vibrations, which is crude in a wide void. A formation energy has the Fermi level at the same method's conduction edge, counts O from ½O₂ at rest, and has Kumagai and Oba's correction for a charge's images. A level (q/q′) is the Fermi level at which those charges' lowest forms tie. Unless they say otherwise, levels are counted from the same method's conduction edge in the perfect cell, with its atoms at rest, so a positive one is in the band. The valence edge is that cell's highest filled level, and a level under it means that the holes would rather be in the band. Two charges' forms may lie at different places, and what is calculated from both then includes the energy of that move. The edges are from a 2×2×2 mesh through Γ. Electrons that spread over more than a quarter of the atoms are the band's, and give no value. Atoms' charges and spins, lengths and harmonic wavenumbers are r²SCAN's, the last with all but the defect's own atoms held. A free energy adds the ideal gases, those atoms' modes and an O₂'s spin states, less the chosen O's three modes for each O of the film that those atoms include or replace, and no other change in the film's vibrations or edges. To see whether the glass itself had relaxed, each of r²SCAN's forms was undone and relaxed, which can miss a gain. A form one hop away wasn't, and may include one. It's the end of a hop that was recorded, and others may end lower. In, Ga and Zn count as bonded to O, F or N within 2.65, 2.35 and 2.5 Å, and to Cl within 0.35 more. Two anions are bonded within 2.1 Å, or 2.3 with Cl. A metal's count of O leaves out an added O₂. Its bond to O is broken or made if it passes that length by 0.15 Å on both sides. Coordinates are in Å from the middle of the defect's anions, or from the O that has most of a lone hole, as are a form's distances to the chosen site and to other forms. The film's change leaves out any atom that is added or taken out, with its bonds.", "film's_making": "The film is modelled by 8 cubic, periodic and stoichiometric cells of 168 atoms, with no surface and no hydrogen of their own. A learned potential cooled each from a melt, at 270 K/ps from 1,900 to 700 K, at no pressure. r²SCAN relaxed the cells to zero pressure, though a cube keeps a shear stress of about 1 GPa, and aged them: it put a vacancy (neutral, and +2) or a proton at each O, or a hydride beside each metal atom, relaxed, undid that and relaxed again, and kept any form that was over 0.04 eV lower with no O–O or metal–metal bond. A wider search can still find lower ones. A sputtered or ALD film isn't made so, and its structure may differ.", "known_errors": "At 30 sites of ten such defects in three compositions, r²SCAN's search was repeated with up to twice the starts and other random shakes. Of their 55 forms, 51 kept their energy within 0.05 eV. The other four differed by 0.3 to 0.5 eV (20 to 35% of r²SCAN's mean gap), two each way, so a search can miss a lower form. In cells four times as large, relaxed again in r²SCAN at the lower cutoff and with no new search, 55 formation energies moved by 0.13 eV, and 39 levels by 0.12 (root mean squares; both about 9% of that gap). Those of charged added O, of two holes and of two trapped electrons moved by up to 0.5. At the same structures, 16 r²SCAN levels differed in VASP by 0.04 eV, and 47 formation energies by 0.08 (root mean squares; 3 and 6% of that gap). From each method's conduction edge, 27 two-electron levels of added O, and of N, F or Cl in an O's place, lay on average 0.60 eV higher in r²SCAN than in the RPA with G₀W₀'s edge, and 0.42 higher in HSE06 (20 and 14% of G₀W₀'s gap). DD-PBE0's and HISS's differed from the RPA's by 2 and 4% of it (root mean squares).", "lab_check": "No energy or level of this defect in an amorphous film was compared with a measurement, so those and their trends with composition are unchecked. We found no sound measured energy of a peroxide of In, Ga or Zn. In crystals, the enthalpies of making Li₂O₂, SrO₂ and BaO₂ from their metals' oxides and O₂ were compared with measured ones, at 298 K and with r²SCAN's harmonic modes. HSE06's were too high by 0.29 eV for each added O (a root mean square; 49% of their size), which misses our bar of 0.2 eV, DD-PBE0's by 49%, HISS's by 41% and r²SCAN's by 27%. HSE06's changes between metals were off by 17% of the measured changes, within our bar of 50%. HSE06's gap of amorphous InGaZnO₄ is 21% under measured ones, and DD-PBE0's and HISS's are 8 to 9% over.", "cell": {"atoms": "In24 Ga24 Zn24 O96", "side_Å": 12.91, "film's_density_g/cm³": 5.75}, "site": "cell 6, site 97, an O that was chosen beside its cell's widest void", "cell's_gap_eV": {"r²SCAN": 1.33, "HSE06": 2.44, "DD-PBE0": 3.42, "HISS": 3.37, "HSE06, relaxed": 2.51}, "calculated_static_permittivity_in_the_correction": 12.3, "charges": [{"charge": "0", "starting_structures": "28, of which 4 shared their charge with a band, or had another spin on the molecule", "it_is": "a triplet O₂ molecule", "bonds": ["O–O at 1.221 Å"], "its_anions": [{"atom": "O", "its_metals_(and_how_many_O_each_has)": "In at 2.60 Å (5 O)", "Bader_charge_e": -0.08, "spin": 0.89}, {"atom": "O", "its_metals_(and_how_many_O_each_has)": "Zn at 2.37 Å (4 O)", "Bader_charge_e": -0.15, "spin": 0.79}], "from_the_chosen_site_Å": 2.43, "film's_change": {"furthest_move": "O by 0.98 Å", "move_over_0.5_Å": "1 O and 1 In", "bonds_broken": "2 In–O and 1 Zn–O", "bonds_made": "1 In–O"}, "its_own_atoms'_wavenumbers_cm⁻¹": [1428, 276, 222, 219, 167, 131], "formation_energy_eV": {"r²SCAN": 0.88, "HSE06": 1.43, "DD-PBE0": 1.41, "HISS": 1.32, "HSE06, relaxed": 1.36}, "to_add_for_a_free_energy_eV": {"against": "0.2 bar of O₂", "100 °C": 0.67}}, {"charge": "−1", "starting_structures": "14, of which 2 shared their charge with a band, or had another spin on the molecule", "it_is": "a superoxide ion", "bonds": ["O–O at 1.320 Å"], "its_anions": [{"atom": "O", "its_metals_(and_how_many_O_each_has)": "In at 2.22 Å (4 O), In at 2.33 Å (5 O)", "Bader_charge_e": -0.47, "spin": 0.36}, {"atom": "O", "its_metals_(and_how_many_O_each_has)": "Zn at 2.09 Å (3 O)", "Bader_charge_e": -0.31, "spin": 0.54}], "from_the_chosen_site_Å": 3.72, "film's_change": {"furthest_move": "O by 1.02 Å", "move_over_0.5_Å": "2 O, 1 In and 1 Zn", "bonds_broken": "2 In–O", "bonds_made": "1 In–O"}, "its_own_atoms'_wavenumbers_cm⁻¹": [1152, 540, 368, 235, 181, 116], "formation_energy_eV": {"r²SCAN": 0.17, "HSE06": 0.39, "DD-PBE0": -0.07, "HISS": -0.25, "HSE06, relaxed": 0.33}, "of_which_the_images'_correction_in_r²SCAN_eV": 0.12, "to_add_for_a_free_energy_eV": {"against": "0.2 bar of O₂", "100 °C": 0.71}}, {"charge": "−2", "starting_structures": "49", "it_is": "a peroxide ion", "bonds": ["O–O at 1.482 Å"], "its_anions": [{"atom": "O", "its_metals_(and_how_many_O_each_has)": "In at 2.11 Å (4 O), In at 2.26 Å (5 O)", "Bader_charge_e": -0.73}, {"atom": "O", "its_metals_(and_how_many_O_each_has)": "Zn at 2.00 Å (3 O), Ga at 2.03 Å (4 O)", "Bader_charge_e": -0.68}], "from_the_chosen_site_Å": 3.85, "film's_change": {"furthest_move": "O by 1.19 Å", "move_over_0.5_Å": "2 O and 1 In", "bonds_broken": "2 In–O", "bonds_made": "1 In–O"}, "atoms_within_3.5_Å_xyz": "O -0.35 0.01 0.66; O 0.35 -0.01 -0.66; Zn -1.13 -0.96 -1.60; Ga 2.25 -0.67 -0.49; In 0.86 0.12 2.38; O 2.38 0.57 0.96; In -2.52 0.45 1.10; O -2.54 0.29 -1.12; O -0.43 -2.76 -0.79; O 2.21 -2.11 0.71; O 1.01 2.75 -1.55; O -1.41 -0.24 3.01; Zn 0.44 -3.26 0.86; In 2.60 2.20 -0.39", "its_own_atoms'_wavenumbers_cm⁻¹": [864, 585, 470, 294, 282, 137], "highest_filled_Kohn–Sham_level,_where_it's_over_the_valence_edge_and_lies_at_the_defect,_from_the_conduction_edge_eV": {"r²SCAN": -0.55, "HSE06": -1.73, "DD-PBE0": -2.73, "HISS": -2.75, "HSE06, relaxed": -1.67}, "formation_energy_eV": {"r²SCAN": -0.19, "HSE06": -0.19, "DD-PBE0": -1.07, "HISS": -1.28, "HSE06, relaxed": -0.28}, "of_which_the_images'_correction_in_r²SCAN_eV": 0.46, "to_add_for_a_free_energy_eV": {"against": "0.2 bar of O₂", "100 °C": 0.75}}], "between_the_charges'_forms_in_r²SCAN_Å": {"0 and −1": 2.2, "0 and −2": 2.2, "−1 and −2": 0.2}, "levels_from_the_conduction_edge_eV": {"(0/−2)": {"r²SCAN": -0.54, "HSE06": -0.81, "DD-PBE0": -1.24, "HISS": -1.3, "HSE06, relaxed": -0.82}, "(0/−1)": {"r²SCAN": -0.71, "HSE06": -1.05, "DD-PBE0": -1.48, "HISS": -1.56, "HSE06, relaxed": -1.03}, "(−1/−2)": {"r²SCAN": -0.36, "HSE06": -0.58, "DD-PBE0": -1.0, "HISS": -1.04, "HSE06, relaxed": -0.62}}, "correlation_energy_U,_the_second_electron's_level_less_the_first's_eV": {"r²SCAN": 0.35, "HSE06": 0.47, "DD-PBE0": 0.48, "HISS": 0.53, "HSE06, relaxed": 0.41}, "stablest_of_these_charges_at_the_conduction_edge,_before_any_hop": {"r²SCAN": "−2", "HSE06": "−2", "DD-PBE0": "−2", "HISS": "−2", "HSE06, relaxed": "−2"}, "those_methods_agree_on_it": true, "note_on_the_runs": "A run of rough relaxations has up to four, with the time of all and the steps of the longest.", "run_times": ["rough r²SCAN relaxations of a search, in our DFT code, 8 runs (168 to 170 atoms): 38 to 2,556 s each on 8 vCPUs (AMD EPYC, Intel Xeon).", "rough r²SCAN relaxations of a search, in our DFT code, 32 runs (168 to 170 atoms): 89 to 2,728 s each on 4 vCPUs (AMD EPYC, Intel Xeon).", "relaxations with a learned potential, and not DFT, 2 runs (170 atoms): 7 to 9 s each on one shared H100.", "r²SCAN relaxation and single point, in our DFT code (170 atoms): 947 s on 16 vCPUs (Intel Xeon).", "single points in HSE06, DD-PBE0, HISS, with the search for lower states, in our DFT code, 3 runs (170 atoms): 58 to 265 s each on one H100.", "HSE06 relaxation and single point, in our DFT code, 3 runs (170 atoms): 23 to 81 s each on one H100.", "r²SCAN force constants by finite differences, in our DFT code, 4 runs (168 to 170 atoms): 185 to 1,017 s each on 8 vCPUs (AMD EPYC, Intel Xeon).", "r²SCAN relaxation and single point, in our DFT code, 6 runs (168 to 170 atoms): 162 to 415 s each on 8 vCPUs (AMD EPYC, Intel Xeon).", "the molecule O₂ in each method, in our DFT code (2 atoms): 69 s on one H200.", "single points in HSE06, DD-PBE0, HISS, with the search for lower states, in our DFT code (168 atoms): 51 s on one H200.", "HSE06 relaxation and single point, in our DFT code (168 atoms): 21 s on one H200.", "single points in r²SCAN, HSE06, DD-PBE0, HISS, with the search for lower states, in our DFT code (168 atoms): 133 s on one H200.", "single points in HSE06, with the search for lower states, in our DFT code (168 atoms): 43 s on one H200."]}